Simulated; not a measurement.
{"formula": "Ga3Al", "space_group": "Imm2", "property": "electric field gradients and quadrupole couplings", "method": {"name": "r²SCAN", "program": "dft", "known_error": "In our tests on 74 crystals, 83 quadrupole couplings of various elements lay typically 10% from the measured ones, and within 25% four times in five, though small ones can be far off."}, "notes": ["The gradients are for atoms at rest. Vzz is the tensor's principal value of largest size. A coupling is the size of eQVzz/h, for the isotope's tabulated quadrupole moment Q (Stone, IAEA, INDC(NDS)-0833, 2021). A site's number counts its element's sites in the structure's order."], "caution": "Some of these results are doubtful; see the notes after them.", "structure": {"cell": {"a": 2.848, "b": 9.87, "c": 4.936}, "sites": [["Ga", "2a", 0, 0, 0], ["Ga", "4d", 0, 0.2355, 0.3429], ["Al", "2b", 0, 0.5, 0.0179]], "relaxed_in": "r²SCAN", "starting_structure": "a calculated one from the Alexandria database"}, "values": {"sites": {"Ga1": {"Vzz_1e21_V_per_m2": 3.94, "asymmetry": 0.79, "isotope": "69Ga", "quadrupole_coupling_size_MHz": 16.3, "highest_NQR_line_MHz": 8.94}, "Ga2": {"Vzz_1e21_V_per_m2": -1.0, "asymmetry": 0.96, "isotope": "69Ga", "quadrupole_coupling_size_MHz": 4.14, "highest_NQR_line_MHz": 2.37}, "Al": {"Vzz_1e21_V_per_m2": -0.86, "asymmetry": 0.33, "Vzz_axis": "along a (towards a neighbouring Al)", "isotope": "27Al", "quadrupole_coupling_size_MHz": 3.05, "highest_NQR_line_MHz": 0.897}}}, "ground_state": {"method": "r²SCAN", "program": "dft", "energy_above_hull_meV_per_atom": 144, "magnetic_order": "none"}, "notes_on_the_results": {"notes": ["By Löwdin's projections, Al's p orbital along the axis of Vzz holds 0.64 electrons, and the two across it 0.59 each on average. These counts move charge from anions to cations, so they compare only between sites with like neighbours, and to about 0.03 electron. In our tests an imbalance of under 0.2 electron followed the gradient poorly.", "At Ga1 and Ga2, a coarser mesh of k-points may change the gradient by up to a quarter, or by 0.04 × 10²¹ V/m² where it is small.", "Where the asymmetry is near 1, Vzz's sign and axis say little.", "The remaining notes are on the crystal's structure and ground state.", "Another structure of this formula, one from the Materials Project in space group I4/mmm, lies 16 meV per atom below the crystal."]}, "run_times": {"this_property": ["r²SCAN single point with electric field gradients, 2 runs (4 atoms): 14 s (6,000 k-points) and 78 s (15,360 k-points) on 16 vCPUs (Intel Xeon).", "r²SCAN single point (4 atoms, 3,072 k-points): 48 s on 4 vCPUs (Intel Xeon).", "Together these used 28 vCPU-minutes."]}}